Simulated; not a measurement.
{"formula": "Ag3AsS3", "space_group": "C2/c", "property": "Bader charges", "method": {"name": "r²SCAN, with Bader's analysis of the density", "program": "our DFT code", "known_error": "In our tests on over 100 crystals, our DFT code's and VASP's mean charges of an element differed by 0.01 e in the median, and by about 0.3 e at most, in perchlorates, where our DFT code's match a calculation with all the electrons."}, "notes": ["A Bader charge is not an oxidation state: in a salt it's usually smaller, and in an alloy it also counts how the atoms share the space.", "Our own script averages the atoms' charges, and gives any maximum of the density on a bond between two like atoms of a non-metal or metalloid to those atoms.", "The remaining notes are on the crystal's structure and ground state.", "r²SCAN puts Cu's and Ag's filled d levels too high, so such a compound's gap is typically 0.6 to 1.1 eV too narrow, and can close."], "values": {"mean_charges_e": {"Ag": 0.42, "As": 0.81, "S": -0.69}, "mean_basin_volumes_Å3": {"Ag": 20.7, "As": 20.6, "S": 23.3}}, "structure": {"cell": {"a": 12.019, "b": 6.366, "c": 16.974, "beta": 110.05}, "sites": [["Ag", "8f", 0.0639, 0.0848, 0.4386], ["Ag", "8f", 0.1377, 0.4587, 0.3651], ["Ag", "8f", 0.133, 0.0355, 0.7133], ["As", "8f", 0.1493, 0.4424, 0.0732], ["S", "8f", 0.0769, 0.3558, 0.1755], ["S", "8f", 0.1584, 0.1965, 0.5863], ["S", "8f", 0.1589, 0.1438, 0.8583]], "relaxed_in": "r²SCAN", "starting_structure": "a measured one from the Crystallography Open Database"}, "ground_state": {"method": "r²SCAN", "program": "our DFT code", "energy_above_hull_meV_per_atom": 0, "magnetic_order": "none"}, "run_times": {"this_property": ["Our DFT code, r²SCAN single point with Bader charges (28 atoms, 72 k-points): 26 s on 16 vCPUs (AMD EPYC)."]}}